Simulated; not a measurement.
{"formula": "C14H10FNO2", "space_group": "P2_1", "property": "Bader charges", "method": {"name": "r²SCAN+rVV10, with Bader's analysis of the density", "program": "our DFT code", "known_error": "In our tests on over 100 crystals, our DFT code's and VASP's mean charges of an element differed by 0.01 e in the median, and by about 0.3 e at most, in perchlorates, where our DFT code's match a calculation with all the electrons."}, "notes": ["Sites are numbered by element in the order of the structure's list, and are given only where an element's atoms differ by 0.05 e or more.", "A Bader charge is not an oxidation state: in a salt it's usually smaller, and in an alloy it also counts how the atoms share the space.", "Our own script averages the atoms' charges, and gives any maximum of the density on a bond between two like atoms of a non-metal or metalloid to those atoms.", "The remaining notes are on the crystal's structure and ground state.", "In a crystal of molecules, the gap in r²SCAN+rVV10 was typically 35 to 45% narrower than by G₀W₀ in our tests."], "values": {"mean_charges_e": {"C": 0.19, "H": 0.07, "O": -0.96, "N": -0.77, "F": -0.7}, "charges_of_unlike_sites_e": {"C1": 0.39, "C2": 0.03, "C3": 0.4, "C4": 0.05, "C5": -0.03, "C6": 0.0, "C7": 0.0, "C8": 0.45, "C9": -0.04, "C10": -0.03, "C11": 0.01, "C12": 1.45, "C13": -0.02, "C14": -0.02, "H1": 0.06, "H2": 0.04, "H3": 0.08, "H4": 0.1, "H5": 0.07, "H6": 0.07, "H7": 0.06, "H8": 0.09, "H9": 0.1, "H10": 0.07, "O1": -0.71, "O2": -1.22}, "mean_basin_volumes_Å3": {"C": 9.9, "H": 6.2, "O": 14.8, "N": 9.8, "F": 15.9}}, "structure": {"cell": {"a": 4.168, "b": 9.169, "c": 13.566, "beta": 94.37}, "sites": [["C", "2a", 0.0067, 0, 0.0711], ["C", "2a", -0.0002, 0.1745, 0.685], ["C", "2a", 0.0242, 0.8134, 0.2711], ["C", "2a", 0.1134, 0.4366, 0.6884], ["C", "2a", 0.1559, 0.4107, 0.3118], ["C", "2a", 0.15, 0.5509, 0.2702], ["C", "2a", 0.1682, 0.164, 0.5999], ["C", "2a", 0.2725, 0.4181, 0.6042], ["C", "2a", 0.3021, 0.2959, 0.2666], ["C", "2a", 0.3017, 0.5709, 0.1818], ["C", "2a", 0.306, 0.2844, 0.5585], ["C", "2a", 0.3305, 0.7153, 0.1369], ["C", "2a", 0.4421, 0.3161, 0.1773], ["C", "2a", 0.443, 0.4534, 0.1357], ["H", "2a", 0.0244, 0.9189, 0.0132], ["H", "2a", 0.044, 0.3911, 0.38], ["H", "2a", 0.0773, 0.1072, 0.0457], ["H", "2a", 0.0988, 0.5427, 0.7224], ["H", "2a", 0.1966, 0.0589, 0.5654], ["H", "2a", 0.2369, 0.5008, 0.9047], ["H", "2a", 0.3085, 0.1892, 0.301], ["H", "2a", 0.4427, 0.2752, 0.4941], ["H", "2a", 0.4468, 0.9725, 0.9327], ["H", "2a", 0.4483, 0.7258, 0.8591], ["O", "2a", 0.2365, 0.9668, 0.1535], ["O", "2a", 0.4703, 0.7401, 0.0623], ["N", "2a", 0.1895, 0.8269, 0.187], ["F", "2a", 0.4066, 0.5367, 0.5646]], "relaxed_in": "r²SCAN+rVV10", "starting_structure": "a measured one from the Crystallography Open Database"}, "ground_state": {"method": "r²SCAN+rVV10", "program": "our DFT code", "energy_above_hull_meV_per_atom": 296, "magnetic_order": "none"}, "notes_on_the_results": {"notes": ["The remaining notes are on the crystal's structure and ground state.", "Its volume ends 5% smaller than in the measured structure from which it began. The calculation leaves out thermal and zero-point expansion."]}, "run_times": {"this_property": ["Our DFT code, r²SCAN+rVV10 single point with Bader charges (56 atoms, 84 k-points): 42 s on 16 vCPUs (AMD EPYC)."]}}